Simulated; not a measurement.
{"material": "amorphous Sb₄₃Si₂₀Te₃₇", "family": "selector and phase-change alloys", "design": {"base": "Sb", "second": "Si", "second_percent": 20, "third": "Te", "third_percent": 37, "fourth": null, "fourth_percent": 0}, "nominal_atomic_percent": {"Sb": 43.0, "Si": 20.0, "Te": 37.0}, "method": "One cell of this glass, which learned potentials quenched from the melt and DFT then relaxed. One cell's values scatter about the glass's. The melts were cooled under a load, which was chosen to bring six trial glasses near their measured densities. So fast a quench leaves more disorder than a real glass has, and the composition may really crystallise or unmix. VASP then calculated the cells in r²SCAN+rVV10 at one k-point, without spin. A cell counts as relaxed if no force is over 0.15 eV/Å. A learned potential proposes how the ions follow a strain or a field, and directions in which it slides are pinned. That can leave one cell's modulus a fifth too high. The moduli are Voigt's averages, an upper bound. Neighbours are counted within 0.4 Å of the sum of their covalent radii but not across four-membered rings, and their means are over the atoms. The mean bond length averages each kind of bond's median. The formation energy is from the elements' crystals and molecules, whose runs had their own cutoff and k-meshes, with no correction. The electrons' responses are plain r²SCAN's. The spectrum is of independent electrons on a finer mesh, with the empty bands raised by HSE06's shift. Tauc's line is fitted where α is 100,000 to 400,000 per cm. The index is at 1550 nm, from that spectrum alone. The index leaves out the defects' absorption, below the Tauc gap or under 0.25 eV in r²SCAN. A nearly gapless cell's index can be a fifth from the others'.", "check_against_measurements": {"summary": "Against measurements on chalcogenide films and glasses, this method's mean error, and its root-mean-square error in a change, were: density 3% low and 4% (32 cases, and 1 with no value); Young's modulus 14% low and 20% (32 cases); index 7% high and 11% (18 cases); dielectric constant κ 4% high and 24% (8 cases, and 2 with no value); Tauc gap 22% low and 29% (27 cases). Over amorphous materials of all sorts, they were 1% high and 2% for 50 bond lengths, and 1% high and 13% for 53 coordination numbers. Between like materials the Tauc gap did no better than predicting no change. There were too few cases to judge dielectric constant κ. No formation energy or thermal conductivity was compared.", "properties": {"density": {"bar": "met", "least_change_taken_as_resolved": "10%"}, "Young's modulus": {"bar": "missed, with an error in a change of 20%, against a bar of 13% and 44% for predicting no change", "least_change_taken_as_resolved": "22%"}, "refractive index": {"bar": "missed, with an error in a change of 11%, against a bar of 3.5% and 22% for predicting no change", "least_change_taken_as_resolved": "13%"}, "mean bond length": {"bar": "missed, with an error in a change of 2.7% among films, against a bar of 2% and 22% for predicting no change", "least_change_taken_as_resolved": "4%"}, "mean coordination number": {"bar": "missed, with an error in a change of 13% (15% among films), against a bar of 10% and 69% for predicting no change", "least_change_taken_as_resolved": "17%"}}, "failed": {"Tauc gap, between like materials": "an error in a change of 29%, against a bar of 9% and 24% for predicting no change"}}, "atoms_in_the_cell": {"Sb": 44, "Si": 20, "Te": 38}, "density_g_per_cm3": 5.292, "youngs_modulus_gpa": 26.245, "mean_coordination": 2.941, "mean_bond_length_angstrom": 2.735, "formation_energy_ev_per_atom": 0.072, "refractive_index": 4.56, "tauc_gap_ev": 0.732, "bulk_modulus_gpa": 19.862, "shear_modulus_gpa": 10.254, "electronic_dielectric_constant": 16.426, "hse06_gap_between_levels_at_gamma_ev": 0.905, "failures": [], "structure_from_the_learned_potential": {"cubic_cell_side_angstrom": 14.789, "positions_angstrom": {"Sb": [[7.654, 2.821, 13.172], [10.469, 10.45, 1.008], [13.199, 7.196, 5.835], [11.048, 13.911, 9.833], [4.957, 14.754, 4.326], [4.471, 10.509, 5.355], [14.292, 11.205, 14.296], [6.337, 12.037, 1.258], [4.85, 2.096, 13.625], [9.926, 8.936, 7.052], [10.99, 6.378, 13.702], [0.558, 8.869, 6.878], [2.682, 1.429, 6.451], [12.539, 8.585, 0.102], [6.201, 5.602, 11.861], [8.735, 6.307, 10.52], [5.666, 7.691, 8.379], [11.755, 7.067, 8.337], [13.717, 13.028, 10.291], [12.578, 0.181, 7.565], [11.284, 2.797, 7.476], [1.23, 4.785, 9.162], [11.462, 1.168, 12.528], [2.314, 5.143, 11.852], [5.161, 1.479, 1.619], [9.025, 2.248, 9.219], [7.778, 4.743, 8.284], [10.418, 3.614, 11.387], [10.555, 11.135, 11.601], [13.837, 7.74, 2.576], [7.344, 10.898, 5.656], [6.936, 7.448, 14.377], [10.79, 13.552, 5.776], [7.489, 12.305, 8.222], [13.224, 12.113, 5.001], [7.547, 13.42, 4.233], [9.091, 6.156, 1.075], [4.559, 6.3, 0.815], [1.912, 13.788, 9.898], [13.84, 11.312, 7.904], [3.827, 5.254, 8.024], [10.326, 11.783, 7.972], [4.957, 3.247, 6.33], [14.534, 3.647, 3.612]], "Si": [[10.051, 2.029, 1.435], [3.7, 12.197, 1.294], [12.87, 0.47, 3.044], [4.578, 8.507, 2.177], [4.575, 8.055, 4.453], [5.586, 5.232, 2.926], [6.287, 12.732, 13.483], [8.443, 3.631, 0.763], [6.802, 3.328, 2.388], [3.193, 10.973, 12.794], [3.879, 4.381, 4.238], [4.658, 14.342, 12.968], [9.04, 0.623, 13.366], [12.412, 4.641, 0.219], [3.005, 13.006, 13.954], [2.873, 9.997, 1.602], [14.659, 4.939, 14.383], [6.606, 9.402, 1.368], [11.891, 2.374, 0.036], [14.208, 10.948, 11.729]], "Te": [[1.568, 12.619, 7.259], [14.433, 0.834, 4.933], [1.772, 10.652, 10.722], [14.35, 4.522, 6.321], [6.672, 6.664, 4.742], [1.271, 1.641, 8.881], [2.59, 6.513, 5.062], [12.55, 9.175, 11.049], [12.08, 5.107, 2.697], [8.605, 9.244, 2.898], [10.78, 1.705, 3.837], [1.069, 5.937, 1.586], [4.746, 14.262, 10.44], [9.893, 5.78, 6.581], [5.075, 3.62, 10.058], [7.909, 14.757, 6.817], [11.799, 12.601, 13.736], [0.595, 7.561, 9.32], [2.12, 9.116, 14.134], [4.45, 7.618, 10.907], [4.0, 9.928, 8.032], [14.658, 6.577, 12.496], [2.698, 13.464, 3.215], [14.035, 1.586, 1.105], [2.768, 2.775, 2.603], [7.697, 2.652, 4.597], [8.18, 13.521, 11.958], [5.625, 10.592, 12.26], [9.011, 9.69, 13.486], [1.071, 2.989, 13.313], [11.745, 9.742, 4.594], [0.913, 10.028, 3.155], [8.896, 14.627, 0.955], [0.687, 13.812, 13.624], [12.655, 12.931, 2.272], [12.676, 3.905, 9.661], [4.404, 14.06, 7.056], [8.196, 8.964, 9.551]]}}, "structure_relaxed_by_dft": {"cubic_cell_side_angstrom": 15.005, "positions_angstrom": {"Sb": [[7.677, 2.801, 13.291], [10.697, 10.68, 1.08], [13.404, 7.341, 5.908], [11.235, 13.87, 9.965], [5.048, 0.083, 4.343], [4.562, 10.671, 5.47], [14.529, 11.261, 14.443], [6.423, 12.176, 1.245], [4.879, 2.055, 13.764], [10.017, 8.982, 7.196], [11.112, 6.564, 14.078], [0.576, 8.927, 7.083], [2.457, 1.601, 6.76], [12.712, 8.739, 0.203], [6.309, 5.715, 12.029], [8.862, 6.408, 10.742], [5.843, 8.002, 8.557], [11.891, 7.065, 8.372], [13.983, 13.086, 10.464], [12.727, 0.142, 7.771], [11.325, 2.638, 7.525], [1.367, 4.922, 9.405], [11.595, 1.252, 12.666], [2.316, 5.307, 12.145], [5.065, 1.617, 1.596], [9.093, 2.365, 9.385], [7.869, 4.879, 8.449], [10.686, 3.684, 11.416], [10.717, 11.179, 11.853], [14.013, 7.892, 2.675], [7.439, 11.15, 5.586], [7.009, 7.506, 14.65], [11.148, 13.68, 5.825], [7.63, 12.604, 8.122], [13.497, 12.131, 5.079], [7.605, 13.721, 4.198], [9.119, 6.182, 1.166], [4.594, 6.458, 0.889], [2.013, 13.937, 10.131], [14.288, 11.462, 7.956], [3.91, 5.523, 8.188], [10.449, 11.925, 7.977], [4.782, 3.365, 6.52], [14.655, 3.682, 3.773]], "Si": [[10.079, 2.08, 1.332], [3.777, 12.329, 1.285], [12.915, 0.466, 3.023], [4.676, 8.687, 2.244], [4.717, 8.217, 4.521], [5.648, 5.313, 2.966], [6.415, 12.871, 13.678], [8.438, 3.663, 0.683], [6.817, 3.4, 2.366], [3.295, 11.092, 12.985], [3.924, 4.517, 4.314], [4.758, 14.465, 13.184], [9.146, 0.611, 13.421], [12.569, 4.733, 0.271], [3.094, 13.114, 14.155], [2.937, 10.133, 1.632], [14.826, 5.051, 14.665], [6.716, 9.533, 1.376], [11.968, 2.475, 14.985], [14.491, 10.949, 11.854]], "Te": [[1.762, 12.887, 7.461], [14.463, 0.965, 4.942], [1.891, 10.575, 10.928], [14.613, 4.636, 6.44], [6.792, 6.776, 4.725], [1.654, 1.696, 9.445], [2.688, 6.692, 5.054], [12.727, 9.262, 11.121], [12.246, 5.111, 2.786], [8.765, 9.365, 2.852], [10.734, 1.632, 3.725], [1.022, 6.113, 1.644], [4.856, 14.284, 10.665], [9.928, 5.94, 6.604], [5.209, 3.815, 10.115], [8.111, 0.028, 6.736], [12.045, 12.668, 13.874], [0.21, 7.521, 9.464], [2.213, 9.261, 14.374], [4.562, 7.736, 11.069], [4.177, 10.234, 8.202], [14.851, 6.664, 12.723], [2.84, 13.629, 3.236], [14.071, 1.569, 1.052], [2.734, 2.91, 2.707], [7.723, 2.78, 4.589], [8.343, 13.597, 12.121], [5.745, 10.699, 12.469], [9.211, 9.788, 13.836], [1.084, 3.12, 13.601], [11.87, 9.853, 4.734], [0.944, 10.15, 3.176], [9.112, 14.829, 0.792], [0.75, 13.874, 13.8], [13.091, 13.073, 2.365], [12.853, 3.848, 9.56], [4.483, 14.641, 7.108], [8.377, 9.057, 9.789]]}}, "run_times": ["melt and quench on a learned NEP in LAMMPS, and an anneal on PET-MAD-S 1.6, 6 runs (98 to 102 atoms): 706 to 935 s each on 4 vCPUs (AMD EPYC, Intel Xeon).", "r²SCAN+rVV10 relaxation in VASP, 6 runs (98 to 102 atoms): 685 to 1,227 s each on 16 vCPUs (AMD EPYC, Intel Xeon).", "r²SCAN response to a field in VASP, with no result: 10,847 s on 16 vCPUs (AMD EPYC).", "r²SCAN+rVV10 elastic constants in VASP, 6 runs (98 to 102 atoms): 789 to 2,155 s each on 16 vCPUs (AMD EPYC, Intel Xeon).", "HSE06 levels in VASP, 4 runs (98 to 102 atoms): 169 to 206 s each on 16 vCPUs (AMD EPYC).", "r²SCAN optical spectrum in VASP, 4 runs (98 to 102 atoms): 532 to 1,103 s each on 16 vCPUs (AMD EPYC).", "r²SCAN response to a field in VASP, 3 runs (98 to 102 atoms): 3,504 to 6,150 s each on 16 vCPUs (AMD EPYC, Intel Xeon).", "r²SCAN+rVV10 force constants in VASP (102 atoms): 505 s on 16 vCPUs (AMD EPYC)."]}